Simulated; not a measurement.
{"formula": "Cs2NaFeCl6", "space_group": "Fm-3m", "property": "the electronic and static permittivities, Born charges and optical vibrations at Γ", "method": {"name": "the dielectric response, starting from the crystal as relaxed in r²SCAN+U+rVV10 (U = 2.5 eV on Fe)", "program": "our DFT code", "run_in": "r²SCAN+U+rVV10, with HSE06's ε∞", "as_run": ["Our DFT code calculated the vibrations at Γ and the Born charges in r²SCAN+U+rVV10, from the forces and the Berry phases with atoms moved, for the relaxed crystal, in its magnetic order and averaged over that order's domains. Perturbation theory here doesn't take that functional with spin, so the electronic permittivity is HSE06's, on the same structure. In our tests HSE06's electronic permittivity was 5% below the measured one in MnO, and 7 to 25% below PBEsol+U's in four oxides."], "by_quantity": ["birefringence: HSE06, on the structure from r²SCAN+U+rVV10, of the electrons alone, at long wavelengths; in size", "electronic permittivity: HSE06, on the structure from r²SCAN+U+rVV10", "refractive index: HSE06, on the structure from r²SCAN+U+rVV10, of the electrons alone, at long wavelengths"], "in_general": "Perturbation theory gives the electronic permittivity and, except in most magnets, the Born charges. Where it can't take the ground state's functional, another stands in. Harmonic vibrations give the ions' part. Against measurements, r²SCAN's electronic permittivity was typically 5% off (HSE06's 2%), at worst 31% high or 66% low, and the top frequency 3%. Across 120 crystals, r²SCAN's static permittivity was typically 4% off below 20, and 21% above. Our DFT code gives the electrons' response and force constants. A repeat uses VASP. Our own scripts take slopes where runs give only forces or Berry phases, impose symmetry and sum rules, find the modes, and apply Gonze and Lee's formulas."}, "structure": {"cell": {"a": 10.265}, "sites": [["Cs", "8c", 0.25, 0.25, 0.25], ["Na", "4a", 0, 0, 0], ["Fe", "4b", 0.5, 0.5, 0.5], ["Cl", "24e", 0.2664, 0, 0]], "relaxed_in": "r²SCAN+U+rVV10 (U = 2.5 eV on Fe)", "starting_structure": "a measured one from the Crystallography Open Database"}, "values": {"electronic_permittivity": "3.02 (in HSE06, on the structure from r²SCAN+U+rVV10)", "static_permittivity": 6.8, "refractive_index": "1.739 (in HSE06, on the structure from r²SCAN+U+rVV10)", "birefringence": "0 (in HSE06, on the structure from r²SCAN+U+rVV10)", "lowest_optical_vibration_at_Γ_in_cm⁻¹": "56 (in r²SCAN+U+rVV10)", "highest_vibration_at_Γ_without_the_longitudinal_shift_in_cm⁻¹": "297 (in r²SCAN+U+rVV10)", "highest_vibration_at_Γ_with_the_longitudinal_shift_in_cm⁻¹": 309}, "notes_on_the_results": {"notes": ["Our DFT code calculated the vibrations at Γ and the Born charges in r²SCAN+U+rVV10, from the forces and the Berry phases with atoms moved, for the relaxed crystal, in its magnetic order and averaged over that order's domains. Perturbation theory here doesn't take that functional with spin, so the electronic permittivity is HSE06's, on the same structure. In our tests HSE06's electronic permittivity was 5% below the measured one in MnO, and 7 to 25% below PBEsol+U's in four oxides.", "Electronic permittivity ε∞, with the ions held: 3.02. Well below the gap and above the vibrations, the mean gives a refractive index of 1.739.", "Born charges in e, as means over directions: Cs +1.32, Na +1.41, Fe +3.09, Cl −1.19 (principal values −1.95, −0.81 and −0.81).", "Static permittivity, with the ions free and the cell held: 6.79. Of the 3.77 that the ions add to the mean, 1.89 comes from the vibration at 138 cm⁻¹ (kinetic energy 47% Cl and 43% Na), 1.00 from that at 75 cm⁻¹ (51% Cs, 29% Cl and 13% Fe) and 0.88 from that at 265 cm⁻¹ (61% Cl and 39% Fe). The polar vibrations' mean frequency, weighted by what each adds and taken over inverse squares, is 114 cm⁻¹.", "Optical vibrations at Γ, without the longitudinal shift, in cm⁻¹: 56 (×3), 62 (×3), 75* (×3), 114 (×3), 138* (×3), 162 (×3), 190 (×2), 201* (×3), 265* (×3), 297. Those marked * are infrared-active. The lowest one's kinetic energy is 98% Cs, and the highest one's 100% Cl. With the field that a long polar wave brings, the highest frequency in any direction is 309 cm⁻¹, and that vibration's kinetic energy is 56% Cl and 40% Fe.", "For comparison, the crystal was relaxed again and calculated wholly in PBEsol, with a U of 3.5 eV on Fe, without dispersion forces. Its volume there is 0.4% larger. That gives a mean electronic permittivity of 3.40 and a static one of 8.59, with the lowest vibration at 47 cm⁻¹."]}, "run_times": {"this_calculation": ["Our DFT code, r²SCAN+U+rVV10 finite-difference Γ-point phonons with their ground state (20 atoms, 36 k-points, spin-polarised): 37 min on 16 vCPUs (Intel Xeon).", "Our DFT code, r²SCAN+U+rVV10 single point with Berry-phase polarisation, 13 runs (20 atoms, 48 k-points, spin-polarised): 49 s to 2.8 min each on 16 vCPUs, summing to 20 min.", "Our DFT code, HSE06 single point (20 atoms, 8 k-points, spin-polarised): 26 s on 16 vCPUs (Intel Xeon).", "Our DFT code, HSE06 DFPT permittivity and Born charges with their ground state (20 atoms, 8 k-points, spin-polarised): 6.8 min on 32 vCPUs (AMD EPYC).", "Our DFT code, PBEsol+U single point, 2 runs (20 atoms, spin-polarised): 10 s (36 k-points) and 20 s (72 k-points) on 4 vCPUs (AMD EPYC).", "Our DFT code, PBEsol+U relaxation (20 atoms, 36 k-points, spin-polarised, 5 steps): 11 s on 16 vCPUs (Intel Xeon).", "Our DFT code, PBEsol+U single point with band energies, 2 runs (20 atoms, 72 k-points, spin-polarised): 11 s (bands at 29 k-points) and 30 s (bands at 34 k-points) on 16 vCPUs (AMD EPYC).", "Our DFT code, PBEsol+U DFPT Γ-point phonons, permittivity and Born charges with their ground state (20 atoms, 36 k-points, 144-point k-mesh for the field's response in a reduced basis, spin-polarised): 7.6 min on 16 vCPUs (AMD EPYC).", "Together these used 21 vCPU-hours."]}}